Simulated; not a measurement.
{"formula": "CuCd(AsO4)(OH)", "space_group": "Pnma", "property": "Bader charges", "method": {"name": "r²SCAN+U (U = 3 eV on Cu), with Bader's analysis of the density", "program": "our DFT code", "known_error": "In our tests on over 100 crystals, our DFT code's and VASP's mean charges of an element differed by 0.01 e in the median, and by about 0.3 e at most, in perchlorates, where our DFT code's match a calculation with all the electrons."}, "notes": ["A Bader charge is not an oxidation state: in a salt it's usually smaller, and in an alloy it also counts how the atoms share the space.", "Our own script averages the atoms' charges, and gives any maximum of the density on a bond between two like atoms of a non-metal or metalloid to those atoms.", "The remaining notes are on the crystal's structure and ground state.", "In our tests on ten oxides and oxychlorides of divalent Cu, the gap in r²SCAN with a U missed measured ones by 0.4 eV on average, and was from 1.0 too narrow to 0.4 too wide.", "r²SCAN+U can choose the wrong magnetic order, or give one to a crystal that really has none."], "values": {"mean_charges_e": {"Cu": 1.3, "Cd": 1.41, "H": 0.65, "As": 2.79, "O": -1.23}, "mean_basin_volumes_Å3": {"Cu": 8.9, "Cd": 14.6, "H": 1.3, "As": 7.8, "O": 13.2}}, "structure": {"cell": {"a": 7.424, "b": 5.89, "c": 9.034}, "sites": [["Cu", "4a", 0, 0, 0], ["Cd", "4c", 0.1246, 0.25, 0.3179], ["H", "4c", 0.2596, 0.25, 0.0271], ["As", "4c", 0.1287, 0.25, 0.6613], ["O", "4c", 0.137, 0.25, 0.0702], ["O", "4c", 0.315, 0.25, 0.5473], ["O", "4c", 0.4631, 0.25, 0.9661], ["O", "8d", 0.1228, 0.0107, 0.7649]], "relaxed_in": "r²SCAN+U (U = 3 eV on Cu)", "starting_structure": "a measured one from the Crystallography Open Database"}, "ground_state": {"method": "r²SCAN+U", "program": "our DFT code", "energy_above_hull_meV_per_atom": 0, "magnetic_order": "antiferromagnetic"}, "run_times": {"this_property": ["Our DFT code, r²SCAN+U single point with Bader charges (72 atoms, 48 k-points, spin-polarised): 3.5 min on 16 vCPUs (AMD EPYC)."]}}